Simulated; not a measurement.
{"formula": "Rb2Cu3NpF12", "space_group": "C2", "property": "effective masses", "method": {"name": "r²SCAN+rVV10 without spin–orbit coupling or phonons, as the bare bands' conductivity masses, averaged over each edge's carriers at 300 K", "program": "The DFT code and BoltzTraP2 26.3.1"}, "notes": ["A carrier's mass is the harmonic mean over directions.", "The distance to the next band is the least at one k-point, among the states within 0.1 eV of the edge.", "The moments are held in their order, which a real crystal may have lost at 300 K. Another order, even of nearly the same energy, can halve or double a heavy mass.", "Values are capped at 50 mₑ. A heavier mass is only rough, and the interpolation's noise can make it far too light.", "In reality an actinide's 5f bands are much changed by spin–orbit coupling and by correlation, which are left out, so the figures for any edge that is made of them are only a rough guide.", "The remaining notes are on the crystal's structure and ground state.", "A partly filled 5f shell has several states in r²SCAN, and a calculation can end in one that is up to 0.1 eV per atom above the lowest, with another gap and another ranking of the magnetic orders. An order of the 5f electrons can distort a crystal far more here than it really does: in our tests it strained a cubic one by 3.5%.", "The ground state's moments on neptunium are the spins alone, without the orbital moments that spin–orbit coupling brings. The real moments on neptunium, and their order, may be quite different, or they may vanish.", "r²SCAN puts the filled 5f levels of neptunium too high and the empty ones too low, so the real gap may be much wider than r²SCAN's, as it was by 1.5 to 2 eV in our tests of three dioxides.", "The ground state's band edges weren't searched for again with spin–orbit coupling, so its gap with that may be too wide. The ground state's two gaps alone don't show whether spin–orbit coupling has inverted the bands.", "With spin–orbit coupling a gap in r²SCAN+rVV10 is usually too narrow, unless the bands are inverted, so it needn't be nearer the real one than the gap without.", "r²SCAN+rVV10 can choose the wrong magnetic order, or give one to a crystal that really has none."], "caution": "Some of these results are doubtful; see the notes after them.", "structure": {"cell": {"a": 12.186, "b": 7.099, "c": 7.637, "beta": 122.48}, "sites": [["Rb", "4c", 0.1097, 0, 0.3253], ["Cu", "2a", 0, 0.5283, 0], ["Cu", "4c", 0.2443, 0.2832, 0.9877], ["Np", "2b", 0, 0.5353, 0.5], ["F", "4c", 0.0725, 0.3382, 0.9175], ["F", "4c", 0.0959, 0.7242, 0.9799], ["F", "4c", 0.1145, 0.5689, 0.3568], ["F", "4c", 0.1256, 0.7788, 0.6605], ["F", "4c", 0.1367, 0.2979, 0.6309], ["F", "4c", 0.2135, 0.0342, 0.0361]], "relaxed_in": "r²SCAN+rVV10", "starting_structure": "a calculated one from the Alexandria database"}, "values": {"electron_mass_mₑ": 6.3, "electron_masses_by_direction_mₑ": {"along a": 3.8, "along b": 4.8, "normal to the ab plane": "over 50"}, "electron_density_of_states_mass_mₑ": 7.8, "effective_density_of_conduction_states_at_300_K_per_cm3": 5.5e+20, "distance_to_the_next_conduction_band_of_its_spin_eV": 0.18, "hole_mass_mₑ": "over 50", "hole_masses_by_direction_mₑ": {"along c": "over 50", "along b": "over 50", "normal to the bc plane": "over 50"}, "hole_density_of_states_mass_mₑ": 20, "effective_density_of_valence_states_at_300_K_per_cm3": 2.3e+21, "distance_to_the_next_valence_band_of_its_spin_eV": 0.11}, "ground_state": {"method": "r²SCAN+rVV10", "program": "dft", "energy_above_hull_meV_per_atom": 71, "magnetic_order": "antiferromagnetic", "kind_of_order_is_decided_in_this_method": false}, "notes_on_the_results": {"notes": ["Electrons: 3.75 mₑ along a, 4.75 along b and 26000 normal to the ab plane, with a harmonic mean of 6.29. Their density-of-states mass, with all bands and valleys, is 7.82 mₑ. At the edge's own wavevector, the next band of its spin lies 0.46 eV higher. Among the states within 0.1 eV of the edge, that vertical distance falls to about 0.18 eV.", "Holes: 110 mₑ along c, 390 along b and 64000 normal to the bc plane, with a harmonic mean of 250. Their density-of-states mass, with all bands and valleys, is 20.5 mₑ. At the edge's own wavevector, the next band of its spin lies 0.19 eV lower. Among the states within 0.1 eV of the edge, that vertical distance falls to about 0.11 eV.", "The gap of these bands, 0.85 eV, is well under HSE06's, 3.94, so their edges may be other states than the real ones, or have other shapes.", "The magnetic cell is twice as large as the crystal's primitive cell. That folds the bands, so the next band can be the same one, brought from another wavevector.", "The remaining notes are on the crystal's structure and ground state.", "The crystal's relaxation began in space group R-3m with 18 atoms in the primitive cell, and didn't keep that symmetry.", "The magnetic order is undecided, since the states that were compared may fill their orbitals differently.", "An earlier run with moments ended about 48 meV per atom below the ground state that is given, in a state of the electrons that the final runs didn't find again. So the crystal's energy is probably too high by about that, and the differences between its magnetic orders are in doubt."], "on_the_method": {"known_error": "We have no test on magnets or on bands as narrow as its electrons' and holes', whose masses depend strongly on the functional, and whose real carriers often hop as small polarons."}}, "run_times": {"this_property": ["r²SCAN+rVV10 single point with band energies, 4 runs (36 atoms, 100 k-points, spin-polarised): from 11 min (bands at 33 k-points) to 25 min (bands at 320 k-points) on 16 vCPUs (Intel Xeon), summing to 78 min.", "BoltzTraP2, band interpolation and Boltzmann transport (36 atoms, 12 bands, 221 irreducible k-points): 3 s on 4 vCPUs (AMD EPYC).", "Together these used 21 vCPU-hours."]}}